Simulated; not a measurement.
{"formula": "Mo3Pd2N", "space_group": "P4_132", "property": "surface energy and work function", "of": {"face": "(1 1 0)", "termination": "2 Mo, with 2 Pd at 0.25 Å beneath it as cut"}, "method": {"name": "r²SCAN on a slab", "program": "dft", "known_error": "In our r²SCAN tests, work functions were 0.2 eV too low on average and up to 0.7 (37 faces of 16 crystals), and five elements' mean surface energies within 21% of measurement; compounds' are untested."}, "notes": ["The surface stress is rough: in our test on one face of a metal, it went from 0.8 to 1.9 N/m with the mesh and the thickness.", "The cut breaks 36.4 Mo–Pd (2.88 to 2.89 Å), 12.1 Mo–Mo (2.86 Å), 6.1 Mo–N (2.14 Å) and 6.1 Pd–Pd (2.57 Å) bonds per nm², for the two new faces together.", "The slab is bare and stoichiometric. A learned potential (PET-OMat) chose its cut and starting positions, from which r²SCAN relaxed it. A reconstruction may have been missed, and no other thickness was tried."], "values": {"surface_energy_J_per_m2": 2.61, "work_function_eV": 4.41, "tensile_surface_stress_averaged_over_directions_N_per_m": 1.7, "outer_atoms_move_out_from_slab_middle_A": {"Mo": -0.33}}, "structure": {"cell": {"a": 6.823}, "sites": [["Mo", "12d", 0.125, 0.2019, 0.4519], ["Pd", "8c", 0.0601, 0.0601, 0.0601], ["N", "4a", 0.375, 0.375, 0.375]], "relaxed_in": "r²SCAN", "starting_structure": "a measured one from the Crystallography Open Database", "slab": {"atoms": 72, "thickness_A": 14.5, "surface_cell": {"a": 6.82, "b": 9.65, "gamma": 90.0}}}, "ground_state": {"method": "r²SCAN", "program": "dft", "energy_above_hull_meV_per_atom": 0, "magnetic_order": "none"}, "run_times": {"this_property": ["The learned potential PET-OMat, first guess at the structure, which DFT may not use (24 atoms): 15 s on 4 vCPUs (Intel Xeon).", "The learned potential PET-OMat, screening and relaxations of candidate slabs, 5 runs: from 65 s (at most 112 atoms, 1 face) to 1.8 min (at most 144 atoms, 3 faces) on 16 vCPUs (AMD EPYC), summing to 8.0 min.", "r²SCAN relaxation in a fixed cell, 2 runs (cell with vacuum): 3.5 min (72 atoms, 24 k-points, 8 steps) and 7.9 min (96 atoms, 16 k-points, 7 steps) on 16 vCPUs (Intel Xeon).", "r²SCAN single point, 3 runs: from 1.8 min (48 atoms, 360 k-points) to 9.6 min (96 atoms, 36 k-points, cell with vacuum) on 16 vCPUs (Intel Xeon), summing to 14 min.", "r²SCAN single point, 5 runs: from 2.8 min (24 atoms, 640 k-points) to 9.8 min (72 atoms, 36 k-points, cell with vacuum) on 4 vCPUs (Intel Xeon), summing to 31 min.", "r²SCAN single point (48 atoms, 64 k-points, cell with vacuum): 2.3 min on 16 vCPUs (Intel Xeon).", "r²SCAN relaxation in a fixed cell, 3 runs (cell with vacuum): from 86 s (72 atoms, 16 k-points, 7 steps) to 2.1 min (72 atoms, 16 k-points, 9 steps) on 16 vCPUs (AMD EPYC), summing to 5.0 min.", "Together these used 13 vCPU-hours.", "These runs were for 5 cuts of its faces together."]}}